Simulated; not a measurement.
{"formula": "CsYTiSe4", "space_group": "P2_1/m", "property": "effective masses", "method": {"name": "r²SCAN+rVV10 without spin–orbit coupling or phonons, as the bare bands' conductivity masses, averaged over each edge's carriers at 300 K", "program": "The DFT code and BoltzTraP2 26.3.1", "known_error": "In our tests against HSE06 with spin–orbit coupling, r²SCAN's mean masses were 8% off for the electrons of 12 semiconductors and 13% off for the holes of nine, which were mostly too light."}, "notes": ["A carrier's mass is the harmonic mean over directions.", "The distance to the next band is the least at one k-point, among the states within 0.1 eV of the edge.", "Coordinates of k are in the reciprocal axes of the conventional cell.", "The remaining notes are on the crystal's structure and ground state.", "The gap in r²SCAN+rVV10 is typically 20 to 30% too narrow, by our tests."], "caution": "Some of these results are doubtful; see the notes after them.", "structure": {"cell": {"a": 6.749, "b": 7.034, "c": 9.751, "beta": 109.64}, "sites": [["Cs", "2e", 0.2471, 0.25, 0.4431], ["Y", "2e", 0.2841, 0.25, 0.9557], ["Ti", "2e", 0.7247, 0.25, 0.8358], ["Se", "2e", 0.9285, 0.25, 0.6814], ["Se", "2e", 0.9479, 0.25, 0.0768], ["Se", "4f", 0.4798, 0.5075, 0.801]], "relaxed_in": "r²SCAN+rVV10", "starting_structure": "a calculated one from the Alexandria database"}, "values": {"electron_mass_mₑ": 2.4, "electron_masses_by_direction_mₑ": {"along b": 1.1, "at 10° from a": 3.8, "at 10° from the normal to the ab plane": 12}, "electron_density_of_states_mass_mₑ": 3.0, "effective_density_of_conduction_states_at_300_K_per_cm3": 1.3e+20, "conduction_bottom_at": "zone-boundary point k = (0, 0, 0.5)", "distance_to_the_next_conduction_band_eV": 0.07, "hole_mass_mₑ": 1.2, "hole_masses_by_direction_mₑ": {"along b": 0.47, "at 8° from a": 3.6, "at 8° from the normal to the ab plane": 15}, "hole_density_of_states_mass_mₑ": 2.7, "effective_density_of_valence_states_at_300_K_per_cm3": 1.1e+20, "valence_top_at": "zone-boundary point k = (0.5, 0, 0)", "distance_to_the_next_valence_band_eV": 0.13}, "ground_state": {"method": "r²SCAN+rVV10", "program": "dft", "energy_above_hull_meV_per_atom": 42, "magnetic_order": "none"}, "notes_on_the_results": {"notes": ["HSE06 puts the conduction bottom near k = (0.36, 0, −0.03), so the electrons' masses may differ from these."]}, "run_times": {"this_property": ["r²SCAN+rVV10 single point with band energies, 5 runs (14 atoms, 24 k-points): from 15 s (bands at 48 k-points) to 1.8 min (bands at 320 k-points) on 16 vCPUs (Intel Xeon), summing to 4.0 min.", "BoltzTraP2, band interpolation and Boltzmann transport (14 atoms, 8 bands, 535 irreducible k-points): 7 s on 4 vCPUs (AMD EPYC).", "Together these used 65 vCPU-minutes."]}}